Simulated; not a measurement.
{"formula": "RuPtGa2", "space_group": "P4/mmm", "property": "relaxed structure and formation energy", "method": {"name": "r²SCAN", "program": "our DFT code", "known_error": "On alloys and other crystals with few anions or none in our tests, it missed measured formation enthalpies by 0.05 eV per atom and volumes by 1.5% on average. Its competing phases and elements may have used any of our builds. Put on one zero, their energies agreed within 0.13 meV per atom in nine of ten, but about one magnetic run in fifty ended in another state."}, "notes": ["A learned potential took the relaxation's first steps, and DFT finished it. No distortion of lower symmetry was looked for, except any that an order of spins or orbitals brings, so the crystal may be unstable against one.", "The values with spin–orbit coupling rest on a further run, with no atom moved. All the others leave it out. In our tests on six compounds, our DFT code and VASP differed by 0.01 eV per atom on average in the coupling's effect on the formation energy.", "The hull is built from a list of measured and predicted phases of these elements, in the same method. Most of those were relaxed by a learned potential and then loosely by DFT, which in a few left the potential's cell as it was.", "In our tests the cohesive energies of 22 transition metals missed by 0.4 eV per atom on average, and a compound carries its elements' errors in proportion.", "The states at the Fermi level are averaged over about 0.1 eV.", "The formation energy is relative to hcp Ru, fcc Pt and α-Ga."], "values": {"formation_energy_eV_per_atom": -0.502, "energy_above_hull_meV_per_atom": 49, "cohesive_energy_eV_per_atom": 4.92, "band_gap_eV": 0.0, "states_at_fermi_level_per_eV_per_atom": 0.24, "unenhanced_sommerfeld_coefficient_mJ_per_K2_per_mol_of_atoms": 0.56, "density_g_per_cm3": 12.89, "volume_Å3_per_atom": 14.03, "magnetic_order": "none", "formation_energy_with_spin_orbit_eV_per_atom": -0.483, "band_gap_with_spin_orbit_eV": 0.0, "states_at_fermi_level_with_spin_orbit_per_eV_per_atom": 0.24, "dimensions_of_bonding": 3, "is_polar": false, "nearest_neighbours_Å": {"Ru–Ga": 2.59, "Pt–Ga": 2.68}, "neighbours": {"Ru": "8 Ga at 2.59 Å, 2 Pt at 2.96 Å and 4 Ru at 3.08 Å", "Pt": "8 Ga at 2.68 Å, 2 Ru at 2.96 Å and 4 Pt at 3.08 Å", "Ga": "4 Ru at 2.59 Å, 4 Pt at 2.68 Å and 6 Ga (1 at 2.79, 4 at 3.08 and 1 at 3.14 Å)"}, "lowest_mixture_of_other_formulas": [{"formula": "Ru2PtGa3", "space_group": "Cmmm", "share_of_atoms": 0.75, "formation_energy_eV_per_atom": -0.498, "structure_is_by_analogy": true}, {"formula": "PtGa", "space_group": "P6_3/mmc", "share_of_atoms": 0.25, "formation_energy_eV_per_atom": -0.708, "structure_is_from": "Alexandria"}], "energy_above_that_mixture_meV_per_atom": 49}, "structure": {"cell": {"a": 3.077, "c": 5.929}, "sites": [["Ru", "1a", 0, 0, 0], ["Pt", "1b", 0, 0, 0.5], ["Ga", "2h", 0.5, 0.5, 0.2355]], "relaxed_in": "r²SCAN", "before_relaxation": {"source": "a calculated one from the Alexandria database", "space_group": "P4/mmm", "cell": {"a": 3.108, "c": 5.99}, "sites": [["Ru", "1a", 0, 0, 0], ["Pt", "1b", 0, 0, 0.5], ["Ga", "2h", 0.5, 0.5, 0.2359]]}}, "notes_on_the_results": {"notes": ["Another structure of this formula, one from Alexandria in space group P4/mmm too but with its atoms arranged differently, lies 19 meV per atom below the crystal. That structure has a formation energy of −0.521 eV per atom and 14.0 Å³ per atom, and is listed with 4 atoms in its primitive cell. On its own mesh of k-points, that structure's gap is zero in r²SCAN.", "No lower state came from starting with parallel spins.", "Its electrons could fill whole bands, but these overlap the next by at least 1.75 eV."]}, "run_times": {"relaxation_and_ground_state": ["The learned potential PET-MAD, first guess at the structure, which DFT may not use (4 atoms): 11 s on 4 vCPUs (AMD EPYC).", "Our DFT code, r²SCAN single point, 4 runs (4 atoms): from 5 s (192 k-points, spin-polarised) to 12 s (512 k-points, spin-polarised, light settings) on 4 vCPUs (Intel Xeon), summing to 33 s.", "Our DFT code, r²SCAN relaxation (4 atoms, 648 k-points, 5 steps): 13 s on 4 vCPUs (Intel Xeon).", "Our DFT code, r²SCAN relaxation (4 atoms, 3,600 k-points, 6 steps): 14 s on 16 vCPUs (Intel Xeon).", "Our DFT code, r²SCAN single point with band energies (4 atoms, 810 k-points, bands at 337 k-points): 13 s on 4 vCPUs (Intel Xeon).", "Our DFT code, r²SCAN single point with density of states (4 atoms, 2,744 k-points): 20 s on 4 vCPUs (Intel Xeon).", "Our DFT code, r²SCAN+SOC single point with density of states (4 atoms, 2,744 k-points): 24 s on 16 vCPUs (Intel Xeon).", "Together these used 16 vCPU-minutes."]}}